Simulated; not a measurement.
{"formula": "Ba6Au5", "space_group": "Immm", "property": "plasma frequency and Fermi velocity", "method": {"name": "r²SCAN", "program": "The DFT code and BoltzTraP2 26.3.1", "known_error": "In our tests on 28 metals, its plasma frequencies missed the measured ones by 13% in the median and were mostly too high, most of all in the magnets Fe and FeSn, at 1.7 and 2.6 times the measured."}, "notes": ["BoltzTraP2 interpolated the bands from 645 irreducible k-points. The sums over the Fermi surface are at 300 K, without spin–orbit coupling. The plasma frequency is Drude's, unscreened. All electrons are taken to have one mean free path λ, which isn't calculated. Correlations that make electrons heavier are left out."], "values": {"plasma_frequency_eV": 3.16, "rms_fermi_velocity_1e5_m_per_s": 4.0, "resistivity_times_mean_free_path_1e-16_ohm_m2": 21.3, "lowest_plasma_frequency_eV": 2.84, "highest_plasma_frequency_eV": 3.33, "resistivity_times_mean_free_path_along_best_axis_1e-16_ohm_m2": 19.5, "resistivity_times_mean_free_path_along_worst_axis_1e-16_ohm_m2": 24.7}, "structure": {"cell": {"a": 5.641, "b": 7.975, "c": 16.92}, "sites": [["Ba", "4g", 0, 0.2426, 0], ["Ba", "8l", 0, 0.2535, 0.3305], ["Au", "2b", 0, 0.5, 0.5], ["Au", "4i", 0, 0, 0.167], ["Au", "4j", 0.5, 0, 0.3378]], "relaxed_in": "r²SCAN", "starting_structure": "a calculated one from the Alexandria database"}, "ground_state": {"method": "r²SCAN", "program": "dft", "energy_above_hull_meV_per_atom": 21, "magnetic_order": "none"}, "notes_on_the_results": {"notes": ["The plasma frequency is 3.33 eV along b, 3.27 along a and 2.84 along c, with a root mean square of 3.16. On their own k-mesh, these sums have 0.82 states per eV and atom at the Fermi level.", "The resistivity times λ is 19.5 × 10⁻¹⁶ Ω m² along a, 20.3 along b and 24.7 along c, with a harmonic mean of 21.3."]}, "run_times": {"this_property": ["r²SCAN single point with band energies, 7 runs (11 atoms, 135 k-points): from 13 s (bands at 42 k-points) to 84 s (bands at 320 k-points) on 16 vCPUs, summing to 4.3 min.", "BoltzTraP2, band interpolation and Boltzmann transport, 4 runs (11 atoms, 7 bands): from 3 s (42 irreducible k-points) to 5 s (645 irreducible k-points) on 4 vCPUs (AMD EPYC), summing to 14 s.", "Together these used 71 vCPU-minutes."]}}